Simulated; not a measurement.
{"formula": "Pd6Pt5Cu", "space_group": "Cmmm", "property": "Bader charges", "method": {"name": "r²SCAN, with Bader's analysis of the density", "program": "our DFT code", "known_error": "In our tests on over 100 crystals, our DFT code's and VASP's mean charges of an element differed by 0.01 e in the median, and by about 0.3 e at most, in perchlorates, where our DFT code's match a calculation with all the electrons."}, "notes": ["Sites are numbered by element in the order of the structure's list, and are given only where an element's atoms differ by 0.05 e or more.", "A Bader charge is not an oxidation state: in a salt it's usually smaller, and in an alloy it also counts how the atoms share the space.", "Our own script averages the atoms' charges, and gives any maximum of the density on a bond between two like atoms of a non-metal or metalloid to those atoms.", "Electrons between the atoms, as in an electride, count as an atom's unless the density has a maximum there.", "The values leave out spin–orbit coupling."], "values": {"mean_charges_e": {"Pd": 0.09, "Pt": -0.18, "Cu": 0.38}, "charges_of_unlike_sites_e": {"Pt1": -0.14, "Pt2": -0.16, "Pt3": -0.22}, "mean_basin_volumes_Å3": {"Pd": 14.1, "Pt": 16.4, "Cu": 10.7}}, "structure": {"cell": {"a": 3.916, "b": 11.671, "c": 7.769}, "sites": [["Pd", "4k", 0, 0, 0.2569], ["Pd", "8n", 0, 0.3344, 0.2558], ["Pt", "2b", 0.5, 0, 0], ["Pt", "4i", 0, 0.165, 0], ["Pt", "4j", 0, 0.1632, 0.5], ["Cu", "2c", 0.5, 0, 0.5]], "relaxed_in": "r²SCAN", "starting_structure": "a calculated one from the Alexandria database"}, "ground_state": {"method": "r²SCAN", "program": "our DFT code", "energy_above_hull_meV_per_atom": 22, "magnetic_order": "none"}, "run_times": {"this_property": ["Our DFT code, r²SCAN single point with Bader charges (12 atoms, 540 k-points): 15 s on 16 vCPUs (AMD EPYC)."]}}